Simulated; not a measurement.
{"formula": "Y3Zr7Ir4", "space_group": "C2/m", "property": "plasma frequency and Fermi velocity", "method": {"name": "r²SCAN", "program": "The DFT code and BoltzTraP2 26.3.1", "known_error": "In our tests on 28 metals, its plasma frequencies missed the measured ones by 13% in the median and were mostly too high, most of all in the magnets Fe and FeSn, at 1.7 and 2.6 times the measured."}, "notes": ["BoltzTraP2 interpolated the bands from 1412 irreducible k-points. The sums over the Fermi surface are at 300 K, without spin–orbit coupling. The plasma frequency is Drude's, unscreened. All electrons are taken to have one mean free path λ, which isn't calculated. Correlations that make electrons heavier are left out."], "structure": {"cell": {"a": 16.79, "b": 4.499, "c": 10.198, "beta": 125.3}, "sites": [["Y", "2a", 0, 0, 0], ["Y", "4i", 0.3108, 0, 0.3094], ["Zr", "2c", 0, 0, 0.5], ["Zr", "4i", 0.1618, 0, 0.4213], ["Zr", "4i", 0.3085, 0, 0.9629], ["Zr", "4i", 0.4946, 0, 0.7094], ["Ir", "4i", 0.1123, 0, 0.8455], ["Ir", "4i", 0.3323, 0, 0.7149]], "relaxed_in": "r²SCAN", "starting_structure": "a calculated one from the Alexandria database"}, "values": {"plasma_frequency_eV": 2.11, "rms_fermi_velocity_1e5_m_per_s": 2.1, "resistivity_times_mean_free_path_1e-16_ohm_m2": 24.7, "lowest_plasma_frequency_eV": 1.74, "highest_plasma_frequency_eV": 2.47, "resistivity_times_mean_free_path_along_best_axis_1e-16_ohm_m2": 18.0, "resistivity_times_mean_free_path_along_worst_axis_1e-16_ohm_m2": 35.6}, "ground_state": {"method": "r²SCAN", "program": "dft", "energy_above_hull_meV_per_atom": 73, "magnetic_order": "none"}, "notes_on_the_results": {"notes": ["The plasma frequency is 2.47 eV along b, 2.06 at 7° from [10−1] and 1.74 at 26° from [101], with a root mean square of 2.11. On their own k-mesh, these sums have 0.87 states per eV and atom at the Fermi level.", "The resistivity times λ is 18.0 × 10⁻¹⁶ Ω m² along b, 26.5 at 4° from [10−1] and 35.6 at 24° from the normal to the ab plane, with a harmonic mean of 24.7."]}, "run_times": {"this_property": ["r²SCAN single point with band energies, 8 runs (14 atoms, 135 k-points): from 16 s (bands at 85 k-points) to 71 s (bands at 320 k-points) on 16 vCPUs, summing to 5.4 min.", "BoltzTraP2, band interpolation and Boltzmann transport, 4 runs (14 atoms, 10 bands): from 4 s (85 irreducible k-points) to 11 s (1,412 irreducible k-points) on 4 vCPUs (AMD EPYC), summing to 24 s.", "Together these used 89 vCPU-minutes."]}}